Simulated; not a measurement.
{"subject": "Segregation of Cl in place of Ni to the Σ5 (310)[001] symmetric tilt boundary of NiAl (CsCl type)", "series": ["Guests in place of Ni at the Σ5 (310)[001] symmetric tilt boundary of NiAl (CsCl type), in which the guest changes", "Cl in place of Ni at the grain boundaries of NiAl (CsCl type), in which the boundary changes"], "method": "Plane-wave PAW r²SCAN, at a cutoff of 480 eV, with no spin–orbit coupling, zero-point energy or entropy. The periodic cell has 168 sites and one guest for every 0.78 nm² of the boundary, 8.6 Å from its images. Its size is fixed, and its second boundary, whose atoms are held, is 13.1 Å away. The learned potential PET-MAD proposed forms at the boundary from 33 starts. r²SCAN relaxed 4 of those forms, mostly the likeliest to be lowest. The perfect crystal, in a cell of 128 sites, was searched likewise. Throughout, the perfect crystal included, the guest replaces one Ni atom. It may prefer another sort of site, which isn't compared here. A guest beside a vacancy wasn't tried, and a large one may lie lower there. Relaxations ran to 0.015 eV/Å, looser than the program's default, on 5 k-points with a Gaussian smearing of 0.25 eV. Each energy is a single point on 28 k-points, at a smearing of 0.15 eV, with a search for lower electronic states, extrapolated to no smearing. In those the program solves a few k-points and interpolates to the rest, which isn't its default, and the search's trials take a coarser mesh. The other cells' meshes are about as dense. The other methods are such single points on r²SCAN's lowest structures, scaled to their own volume of NiAl: PBEsol (390 eV, lengths × 0.9993) and RPBE (390 eV, lengths × 1.0186). Neighbours are an element's atoms up to 1.25 times as far as its nearest. A Bader charge is left out where the program warned that the basins are ill-defined. A segregation energy is a form's energy less that of the guest's lowest form in the perfect crystal, so a negative one means that the boundary binds it. Whether the guest would dissolve or precipitate isn't tested.", "known_errors": "In our tests on 6 cases in conducting compounds, twice the area moved the lowest segregation energy by 0.03 eV on average (3% of the mean size, and at most 0.05 eV), and the change in the work of separation by 0.02 eV on average (2% of the mean size, and at most 0.03 eV). Harder searches on other potentials found a form over 0.05 eV lower, in the bulk or at the boundary, in 1 of 20 random cases, and on the faces in 1 of 20. The wider cells were of NiAl, RuAl and TiN, the searches were in those, ZrN and TaN, and neither had a silicide or an antisite.", "lab_check": "Too few measurements could be compared to pass or fail our segregation energies in conducting compounds. Against the only one, a loosely measured free energy in NiAl, r²SCAN bound the guest too strongly, by 438% of the measured size.", "clean_boundary": {"method": "r²SCAN", "crystal": "CsCl type", "sigma": 5, "disorientation_deg": 36.87, "energy_J_m2": 1.22, "excess_volume_A": 0.39, "work_of_separation_J_m2": 3.52, "roomiest_hole_radius_A": 2.18, "roomiest_hole_radius_in_the_bulk_A": 1.6, "repeat_in_coincidence_cells": 1, "found_by": "A search of 664 trials on interatomic potentials, ranked by the learned PET-MAD, varied the grains' slide, the boundary's number of atoms and its repeat, at the crystal's composition. r²SCAN relaxed the lowest candidates, and this is the lowest of those that ended soundly, or the simplest that ties with it."}, "in_the_perfect_crystal": [{"form": "in place of Ni", "r²SCAN": {"site_without_the_guest": {"neighbours": "8 Al at a mean 2.48 Å and 6 Ni at a mean 2.86 Å", "Voronoi_volume_A3": 11.7}, "guest_to_neighbours_A": {"Al": [2.58, 2.58, 2.59, 2.59, 2.59, 2.59, 2.6, 2.6], "Ni": [2.97, 2.97, 2.98, 2.98, 2.99, 2.99]}, "guest_Voronoi_volume_A3": 13.3, "largest_move_of_the_host_A": 0.12, "guest_Bader_charge_e": -1.19}}], "at_the_boundary": [{"form": "in place of Ni, 0.6 Å from the plane", "such_places_per_nm2": 7.71, "r²SCAN": {"site_without_the_guest": {"neighbours": "5 Ni at a mean 2.71 Å and 6 Al at a mean 2.48 Å", "Voronoi_volume_A3": 12.6}, "guest_off_that_site_A": 1.06, "guest_to_neighbours_A": {"Ni": [2.16, 2.3], "Al": [2.35, 2.35]}, "guest_Voronoi_volume_A3": 14.9, "largest_move_of_the_host_A": 0.23, "segregation_energy_eV": -2.0}}, {"form": "in place of Ni, on the plane (the roomiest site)", "such_places_per_nm2": 3.86, "r²SCAN": {"site_without_the_guest": {"neighbours": "8 Al at a mean 2.55 Å and 6 Ni at a mean 3.01 Å", "Voronoi_volume_A3": 13.4}, "guest_off_that_site_A": 1.15, "guest_to_neighbours_A": {"Ni": [2.23, 2.23], "Al": [2.52, 2.53, 2.54, 2.54]}, "guest_Voronoi_volume_A3": 15.2, "largest_move_of_the_host_A": 0.19, "segregation_energy_eV": -1.67}}, {"form": "in place of Ni, 1.3 Å from the plane", "such_places_per_nm2": 7.71, "r²SCAN": {"site_without_the_guest": {"neighbours": "8 Al at a mean 2.51 Å and 5 Ni at a mean 2.86 Å", "Voronoi_volume_A3": 12.3}, "guest_off_that_site_A": 1.15, "guest_to_neighbours_A": {"Al": [2.23, 2.24, 2.61], "Ni": [2.3]}, "guest_Voronoi_volume_A3": 15.2, "largest_move_of_the_host_A": 0.58, "segregation_energy_eV": -1.2}}, {"form": "in place of Ni, 2.7 Å from the plane (the tightest site)", "such_places_per_nm2": 7.71, "r²SCAN": {"site_without_the_guest": {"neighbours": "8 Al at a mean 2.47 Å and 6 Ni at a mean 2.89 Å", "Voronoi_volume_A3": 11.7}, "guest_off_that_site_A": 1.43, "guest_to_neighbours_A": {"Ni": [2.29, 2.35], "Al": [2.32, 2.48, 2.53]}, "guest_Voronoi_volume_A3": 14.7, "largest_move_of_the_host_A": 1.41, "segregation_energy_eV": -0.96}}], "lowest_form": {"segregation_energy_eV": {"r²SCAN": -2.0, "PBEsol": -1.73, "RPBE": -1.64}, "agreement": "The methods agree on the sign. In r²SCAN, PBEsol and RPBE the boundary binds the guest. They span 0.36 eV, or 18% of the largest."}, "cohesion": {"method": "The cell is parted at the weakest cut that was found for the clean boundary (others may be as weak) by 13 Å of vacuum, with a dipole correction, and relaxed. The change in the work of separation is the guest's energy on the faces less that in its lowest form at the boundary (Rice and Wang's measure), so a positive one strengthens it and a negative one embrittles it. This is ideal brittle parting, with no plasticity, and it matters only as far as the guest gathers there. r²SCAN relaxed 4 of the potential's forms on the faces.", "lab_check": "Too few measurements could be compared to pass or fail our changes to cohesion in conducting compounds. r²SCAN had the right sign for 0 of 2 guests that mechanical tests find to strengthen NiAl's boundaries, or for 2 of 2 with the guest left where the cut finds it. No other compound was checked.", "doubts": ["Some of these results are doubtful; see the notes after them."], "with_the_guest_in_its_lowest_form_on_or_just_under_either_face": {"form": "1.4 Å beyond the outermost plane of a face that ends in Ni, with one Ni site left empty 2.3 Å away", "r²SCAN": {"site_without_the_guest": {"neighbours": "4 Al at a mean 2.38 Å and 3 Ni at a mean 2.83 Å"}, "guest_off_that_site_A": 2.26, "guest_to_neighbours_A": {"Ni": [2.25], "Al": [2.29]}, "largest_move_of_the_host_A": 0.17, "guest_Bader_charge_e": -0.75, "change_in_work_function_eV": 0.19, "segregation_energy_eV": -6.22}, "change_in_work_of_separation_eV_per_guest": {"r²SCAN": -4.21, "PBEsol": -3.85, "RPBE": -3.85}, "at_this_coverage": {"r²SCAN": {"J_m2": -0.87, "percent_of_the_clean_work": -24.6}}, "agreement": "The methods agree on the sign. In r²SCAN, PBEsol and RPBE it lowers the work of separation of the boundary. They span 0.36 eV, or 9% of the largest."}, "with_the_guest_left_where_that_cut_finds_it": "the same form", "notes_on_the_results": {"doubts": ["In r²SCAN, on the faces, the cell without the guest is magnetic, which may be an artefact."]}}, "structure": {"about": "The lowest form at the boundary, relaxed in r²SCAN, in Å, from the guest outwards. The boundary is normal to z.", "cell": [[8.591, 0.0, 0.0], [0.0, 9.056, 0.0], [0.0, 0.0, 26.144]], "atoms": "Cl 0.00 0.00 0.00; Ni 0.00 1.08 1.88; Ni 0.00 -2.20 0.64; Al 1.56 -1.08 -1.39; Al -1.56 -1.08 -1.39; Al 1.47 -0.95 2.52; Al -1.47 -0.95 2.52; Ni 2.96 0.86 -0.58; Ni -2.96 0.86 -0.58; Al -1.42 1.69 -2.29; Al 1.42 1.69 -2.29; Al -1.46 2.75 0.65; Al 1.46 2.76 0.65; Ni 0.00 -0.16 -3.25; Ni -2.87 0.94 1.81; Ni 2.87 0.94 1.81; Ni -2.89 -1.96 0.60; Ni 2.89 -1.96 0.60; Ni 0.00 -2.77 -2.37; Ni 0.00 3.50 -1.42; Al -1.46 -3.72 -0.67; Al 1.46 -3.72 -0.67; Al -1.46 1.79 3.58; Al 1.46 1.79 3.58; Ni 2.87 -0.09 -3.16; Ni -2.87 -0.09 -3.16; Ni 0.00 -0.06 4.35; Al -1.47 -3.66 1.90; Al 1.47 -3.66 1.90; Ni 0.00 3.55 2.66; Ni 0.00 -2.70 3.54; Al 4.29 -1.04 -1.29; Ni -2.84 3.44 -1.37; Ni 2.84 3.44 -1.37; Ni -2.90 -2.84 -2.42; Ni 2.91 -2.84 -2.42; Al 1.44 -1.91 -4.16; Al -1.45 -1.91 -4.16; Ni 0.00 2.57 -4.09; Al -4.30 -0.93 2.46; Al -4.29 2.70 0.65; Al 4.29 1.73 -2.35; Ni 2.88 -0.07 4.39; Ni -2.89 -0.07 4.39; Al 1.44 0.79 -5.01; Al -1.44 0.79 -5.01; Ni 2.89 3.56 2.67; Ni -2.89 3.56 2.67; Ni 2.89 -2.72 3.62; Ni -2.89 -2.72 3.62; Ni 2.85 2.60 -4.13; Ni -2.85 2.60 -4.13; Al 1.43 4.41 -3.25; Al -1.43 4.41 -3.25; Al -4.30 -3.73 -0.66; Al -1.42 -1.84 5.36; Al 1.42 -1.84 5.36; Al -4.30 1.77 3.56; Al -4.29 -3.64 1.90; Ni 0.00 2.68 5.37; Ni 0.00 -1.00 -5.95; Al 4.30 -1.89 -4.16; Ni 0.00 -3.70 -5.08; Al 1.43 0.84 6.22; Al -1.43 0.84 6.22; Al -1.43 4.50 4.49; Al 1.43 4.50 4.49; Al 4.29 0.80 -5.01; Ni 2.87 2.68 5.37; Ni -2.87 2.68 5.37; Ni 2.87 -1.00 -5.95; Ni -2.87 -1.00 -5.95; Ni 2.87 -3.71 -5.08; Ni -2.87 -3.71 -5.08; Al 4.29 4.38 -3.25; Ni 0.00 1.71 -6.80; Al 1.42 3.52 -5.93; Al -1.43 3.52 -5.93; Al 4.30 -1.84 5.39; Ni 0.00 -0.96 7.17; Ni 0.00 -3.64 6.31; Al 1.44 -2.79 -6.88; Al -1.44 -2.79 -6.88; Ni 2.86 1.71 -6.80; Ni -2.86 1.71 -6.80; Al 4.29 0.84 6.24; Al 4.30 4.50 4.50; Ni 2.85 -0.95 7.17; Ni -2.86 -0.95 7.17; Ni 2.85 -3.65 6.32; Ni -2.86 -3.65 6.32; Al 1.43 -0.09 -7.74; Al -1.44 -0.09 -7.74; Al 4.29 3.52 -5.93; Al 1.43 3.58 7.17; Al -1.43 3.58 7.17; Ni 0.00 1.75 8.02; Al 4.29 -2.78 -6.88; Al 1.43 -2.74 8.11; Al -1.43 -2.74 8.11; Ni 2.86 1.75 8.02; Ni -2.86 1.75 8.02; Al 4.29 -0.09 -7.74; Ni 0.00 -1.86 -8.70; Ni 0.00 4.45 -7.73; Al 1.43 -0.06 8.96; Al -1.43 -0.06 8.96; Al 4.29 3.58 7.18; Al 1.43 2.64 -8.61; Al -1.43 2.64 -8.61; Ni 2.86 4.45 -7.73; Ni 2.86 -1.86 -8.72; Ni -2.87 4.45 -7.73; Ni -2.87 -1.86 -8.72; Ni 0.00 0.79 -9.50; Al 4.29 -2.74 8.11; Al 4.29 -0.06 8.96; Ni 2.86 0.80 -9.50; Ni -2.87 0.80 -9.50; Al 4.29 2.64 -8.62; Ni 0.00 4.49 8.98; Ni 0.00 -1.84 9.96; Al 1.43 2.67 9.85; Al -1.43 2.67 9.85; Al 1.43 -3.69 -9.54; Al -1.43 -3.69 -9.54; Ni 2.86 4.49 8.98; Ni -2.86 4.49 8.98; Ni 2.86 -1.84 9.96; Ni -2.87 -1.84 9.96; Al 1.43 -0.96 -10.60; Al -1.44 -0.96 -10.60; Ni 0.00 0.81 10.73; Ni 0.00 3.60 -10.45; Al 4.29 2.67 9.85; Al 4.29 -3.69 -9.54; Ni 2.86 0.81 10.73; Ni -2.87 0.81 10.73; Al 1.43 1.75 -11.18; Al -1.44 1.75 -11.18; Ni 2.86 3.60 -10.45; Ni -2.87 3.60 -10.45; Al 4.29 -0.96 -10.60; Al 1.43 -3.67 10.78; Al -1.44 -3.67 10.78; Ni 0.00 -2.82 -11.27; Al 1.43 -0.96 11.84; Al -1.44 -0.96 11.84; Ni 2.86 -2.82 -11.27; Ni -2.87 -2.82 -11.27; Al 4.29 1.75 -11.18; Al 4.29 -3.67 10.78; Ni 0.00 3.61 11.69; Ni 0.00 0.05 -12.45; Ni 2.86 3.61 11.69; Ni -2.87 3.61 11.69; Al 1.43 1.75 12.42; Al -1.44 1.75 12.42; Al 4.29 -0.96 11.84; Ni 2.86 0.05 -12.45; Ni -2.87 0.05 -12.45; Ni 0.00 -2.82 12.51; Ni 2.86 -2.82 12.51; Ni -2.87 -2.82 12.51; Al 4.29 1.75 12.42; Al 1.43 4.43 -12.45; Al -1.44 4.43 -12.45; Al 4.29 4.43 -12.45"}, "run_times": ["relaxations with the learned potential PET-MAD, which propose the guest's sites, 3 runs (128 to 168 atoms): 102 to 262 s each on 16 vCPUs (AMD EPYC).", "r²SCAN relaxation, 13 runs (128 to 168 atoms): 86 to 460 s each on 8 vCPUs (AMD EPYC).", "r²SCAN single point, with a search for lower electronic states, in the DFT code, 5 runs (128 to 168 atoms): 30 to 98 s each on one H200.", "r²SCAN single point, with a search for lower electronic states, in the DFT code, 5 runs (128 to 168 atoms): 33 to 107 s each on one H100.", "PBEsol stresses of the perfect crystal, for its lattice, in the DFT code (2 atoms): 5 s on 16 vCPUs (AMD EPYC).", "PBEsol single point, with a search for lower electronic states, in the DFT code, 4 runs (128 to 168 atoms): 21 to 35 s each on one H100.", "PBEsol single point, with a search for lower electronic states, in the DFT code, 2 runs (128 to 168 atoms): 18 to 29 s each on one H200.", "RPBE stresses of the perfect crystal, for its lattice, in the DFT code (2 atoms): 7 s on 16 vCPUs (AMD EPYC).", "RPBE single point, with a search for lower electronic states, in the DFT code, 4 runs (128 to 168 atoms): 18 to 41 s each on one H200.", "RPBE single point, with a search for lower electronic states, in the DFT code, 2 runs (168 atoms): 24 to 26 s each on one H100.", "r²SCAN relaxation, 5 runs (168 atoms): 24 to 51 s each on one H200.", "r²SCAN relaxation (168 atoms): 23 s on one H100."]}